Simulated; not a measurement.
{"material": "amorphous SiO₂/largely crystalline HfO₂ with an oxide layer of 50% Mg and 50% Nb, at 10.9×10¹⁴ cations/cm²", "family": "thinner and thicker dipole layers between amorphous silica and largely crystalline hafnia", "design": {"dopant": "Mg", "codopant": "Nb", "share": 50, "cations": 12}, "added_cations_1e14_per_cm2": {"Mg": 5.44, "Nb": 5.44}, "method": "Learned potentials made this structure. NEP89 quenched the two films, and PET-MAD relaxed them, and then, with every mass set to 25 u, melted the middle of the stack at 5000 K, held it at 3200 K for 4.5 ps, cooled it to 1400 K in 9 ps and then to 100 K, and relaxed it. r²SCAN at 500 eV (PAW, Γ point, dipole correction) then relaxed it for up to 12 steps, towards 0.12 eV/Å. Atoms tagged 0 stayed where the potentials put them, and those tagged 2 moved as one body. The undoped stacks' and crystalline oxides' values were calculated beforehand in the DFT code, with the same PAW files. A threshold shift is the vacuum step of a blank, which is the same stack with a layer of HfO₂, less this stack's. The blank's layer has as many cations as this one. What HSE06 adds to the blank is taken from a blank with eight. No cell was tested for whether bonds still join the silica to the hafnia.", "check_against_measurements": "At this dose the method failed its check. With La, Al and Y, mean shifts from the blank were 0.37 V off, where predicting no shift gives 0.29, though the three came out in the measured order. From the stack with no layer, which wasn't the check's zero, they were 0.20 V off. The measured values were interpolated or scaled from other doses, and the other elements and quantities are unchecked at this one. Measured with Mg alone, in other stacks: −0.2 V (Ritzenthaler et al., ICICDT 2015) and −0.5 V (Sato et al., VLSI Symposium 2008), both at unknown doses. No measured shift was compared for Nb.", "limits": "There is no silicon channel, gate metal or fixed charge, and the layer was put at the interface by hand. The potentials have no explicit long-range electrostatics. PET-MAD's energies favour large dipoles more than r²SCAN's do, so it probably exaggerates differences between layers. The slab's free faces can set its gap. The melt's height is fixed by an assumed volume for each oxide, which the added thickness mostly repeats.", "note": "This is one small glass. Its step scatters from glass to glass by 0.6 to 1.2 V, depending on the layer, so only the mean of many is a prediction. A state's shares are as the DFT code divides it among the atoms, and another division would give other shares.", "zero_of_the_shifts": "The blank only adds HfO₂ to HfO₂, which should shift nothing, yet its vacuum step lies 0.41 ± 0.05 V from that of the stack with no layer, for an unknown cause. So the zero of these shifts is unsure by about that much, and those from the blank were mostly more negative than the measured ones. This layer's mean shift is negative from the blank and positive from the stack with no layer, so the calculation doesn't show which way it moves a threshold.", "threshold_shift_of_all_cells_V": {"mean": -0.16, "standard_error": 0.075, "cells": 128, "mean_from_the_stack_with_no_layer": 0.25}, "r2SCAN": {"vacuum_step_hafnia_less_silica_eV": -0.903, "slab_gap_eV": 3.172, "highest_filled_state_shares": {"Si": 0.0, "O": 0.94, "Hf": 0.06, "Mg": 0.0, "Nb": 0.0}, "lowest_empty_state_shares": {"Si": 0.01, "O": 0.31, "Hf": 0.04, "Mg": 0.0, "Nb": 0.63}, "threshold_shift_V": -0.859, "largest_force_left_eV_per_angstrom": 0.226, "dopants": {"Mg": {"effective_coordination_number": 4.36, "oxygen_bond_angstrom": 2.007, "share_of_its_oxygens_on_Si": 0.22, "share_of_its_oxygens_on_Hf": 0.57}, "Nb": {"effective_coordination_number": 4.77, "oxygen_bond_angstrom": 1.926, "share_of_its_oxygens_on_Si": 0.16, "share_of_its_oxygens_on_Hf": 0.52}}, "Si_O_Si_bridges": 44, "oxygens_on_one_Si": 8, "O_O_bonds": 0}, "structure_from_the_learned_potentials": {"cell_angstrom": [10.5, 10.5, 30.0], "elements": "Si O O Si O O O O O O O O O O Si O O O O Si O Si O Si O O O Si O O Si O Si Si O O O O O Si O O Si Si Si Si Si O O O O O O Si Si O O O Si Si Si Si O O O O O O Si Si O O O O Hf O O Hf Hf O O Hf O O O O O Hf Hf O O Hf Hf O O Hf O O O O O Hf O O O Hf Hf Hf O O Hf O O O Hf O O O O O O O O Hf O Hf Hf Hf Hf O O O O O O O O Hf Hf Hf Hf O O O O O Mg O O Nb O O O O O Mg O Mg Nb Nb O O O O O Nb O Nb Mg O Mg O O Mg O Nb O", "tags": "100111110011010010000000101011011001100100010100000110010011110011111001221221222221111112221121211121212221121212221122112211212111221212221111111111111111111111111111111111111", "positions_angstrom": [[5.749, 5.657, 9.857], [6.033, 1.217, 6.301], [3.886, 8.082, 8.617], [3.383, 4.898, 11.912], [2.863, 8.032, 12.401], [0.864, 9.632, 11.76], [10.288, 0.46, 9.702], [6.933, 4.591, 10.12], [4.447, 2.524, 8.027], [1.002, 2.716, 5.264], [3.212, 3.348, 12.415], [6.76, 1.883, 10.132], [8.086, 0.843, 7.986], [1.704, 8.013, 9.866], [3.244, 1.565, 8.557], [6.092, 9.52, 7.833], [1.238, 1.667, 11.798], [9.304, 9.105, 8.035], [6.905, 5.936, 6.029], [1.547, 9.244, 5.868], [5.449, 5.414, 8.28], [9.769, 4.477, 8.496], [0.288, 3.91, 7.396], [2.596, 6.413, 5.991], [6.421, 0.533, 12.322], [10.462, 9.365, 5.588], [7.912, 10.014, 10.236], [6.982, 0.121, 7.003], [5.095, 10.328, 14.532], [4.546, 5.1, 10.841], [2.14, 1.703, 5.879], [10.23, 4.704, 12.362], [3.8, 7.33, 13.595], [4.805, 9.402, 8.804], [7.857, 9.764, 5.935], [8.972, 3.276, 9.342], [7.81, 6.111, 12.861], [8.753, 5.523, 7.806], [1.642, 5.239, 5.393], [2.824, 1.961, 11.665], [5.622, 3.816, 6.128], [9.032, 7.354, 5.972], [8.516, 5.862, 6.242], [6.588, 0.364, 10.689], [4.952, 2.414, 6.477], [0.214, 0.526, 11.278], [9.152, 8.893, 6.4], [4.192, 6.049, 5.971], [2.104, 0.169, 5.327], [2.278, 7.878, 5.286], [9.487, 4.816, 5.381], [3.011, 2.006, 10.072], [0.366, 7.097, 11.795], [5.515, 5.344, 6.644], [2.284, 7.912, 8.368], [5.335, 9.923, 10.274], [2.138, 6.531, 7.546], [2.01, 1.713, 7.515], [8.938, 10.366, 8.994], [1.524, 8.186, 11.472], [0.464, 5.581, 11.213], [7.68, 3.224, 10.36], [3.814, 0.082, 8.395], [1.738, 9.137, 7.471], [10.438, 5.34, 9.713], [9.351, 0.867, 12.085], [6.16, 7.123, 10.278], [7.966, 3.243, 11.997], [5.106, 0.889, 13.348], [0.465, 4.179, 5.806], [3.65, 2.209, 5.529], [5.41, 7.573, 13.514], [7.242, 10.053, 24.67], [1.995, 3.042, 24.687], [10.224, 6.306, 19.21], [1.995, 10.047, 24.675], [4.438, 6.539, 24.736], [2.115, 8.199, 20.655], [5.867, 3.042, 23.196], [9.682, 3.046, 24.733], [7.242, 3.05, 24.663], [0.622, 10.048, 23.203], [9.684, 6.549, 24.727], [1.967, 2.252, 15.848], [3.379, 9.782, 20.511], [0.883, 10.078, 20.993], [6.533, 10.024, 16.702], [6.884, 4.791, 20.138], [10.363, 3.136, 19.263], [1.994, 6.549, 24.686], [4.438, 3.037, 24.731], [0.624, 3.049, 23.212], [2.574, 4.708, 20.688], [0.901, 2.973, 21.051], [10.007, 4.797, 22.918], [10.184, 9.116, 16.035], [2.031, 8.295, 22.724], [3.451, 2.994, 20.886], [1.211, 4.791, 19.142], [9.31, 9.633, 17.715], [7.279, 8.297, 22.718], [4.892, 10.138, 19.19], [10.005, 8.298, 22.912], [3.79, 0.872, 12.373], [2.034, 4.8, 22.73], [8.537, 8.298, 24.3], [3.286, 1.29, 24.309], [7.579, 8.436, 17.508], [3.246, 6.594, 20.734], [7.28, 4.805, 22.714], [7.345, 1.183, 20.571], [4.438, 10.04, 24.734], [0.543, 6.734, 21.035], [9.684, 10.048, 24.726], [8.534, 1.297, 24.297], [7.278, 1.298, 22.712], [3.608, 1.235, 18.986], [9.058, 1.786, 19.81], [10.006, 1.3, 22.913], [4.751, 1.29, 22.912], [8.518, 7.477, 19.193], [1.114, 1.415, 18.823], [4.756, 4.794, 22.921], [3.286, 8.289, 24.309], [8.498, 9.904, 20.554], [7.282, 8.353, 20.647], [8.534, 4.797, 24.301], [2.584, 0.984, 17.286], [5.868, 10.043, 23.201], [6.307, 0.984, 18.926], [3.565, 6.739, 17.648], [9.026, 4.694, 19.83], [2.03, 1.302, 22.724], [4.754, 8.291, 22.918], [0.904, 7.501, 16.026], [7.244, 6.548, 24.68], [3.798, 9.51, 17.417], [0.625, 6.548, 23.209], [5.873, 6.544, 23.206], [3.29, 4.79, 24.314], [2.34, 1.31, 20.604], [6.432, 6.497, 21.056], [5.991, 10.016, 21.076], [6.475, 3.054, 20.982], [9.597, 5.682, 17.29], [3.4, 7.86, 15.101], [3.709, 3.068, 15.227], [1.31, 7.86, 18.704], [3.535, 5.719, 13.314], [2.385, 8.036, 17.007], [7.155, 2.7, 16.672], [8.494, 8.077, 15.718], [4.968, 4.941, 19.228], [5.243, 2.28, 14.186], [2.026, 5.236, 11.131], [10.041, 10.479, 19.507], [1.461, 9.899, 16.719], [7.147, 6.986, 14.662], [6.167, 1.316, 16.051], [8.47, 0.033, 13.519], [7.89, 8.863, 13.151], [4.54, 4.525, 16.256], [9.396, 3.528, 14.773], [9.803, 2.998, 17.266], [4.41, 1.674, 16.57], [5.174, 5.64, 17.486], [9.998, 0.14, 14.729], [8.588, 4.482, 13.281], [6.766, 7.608, 11.996], [7.532, 1.13, 14.609], [5.018, 8.869, 15.771], [7.655, 5.124, 15.114], [6.108, 8.476, 18.969], [0.046, 2.185, 15.575], [7.094, 5.03, 17.954], [8.496, 4.339, 16.64], [6.101, 7.236, 16.501]]}, "structure_after_r2SCAN": {"cell_angstrom": [10.5, 10.5, 30.0], "elements": "Si O O Si O O O O O O O O O O Si O O O O Si O Si O Si O O O Si O O Si O Si Si O O O O O Si O O Si Si Si Si Si O O O O O O Si Si O O O Si Si Si Si O O O O O O Si Si O O O O Hf O O Hf Hf O O Hf O O O O O Hf Hf O O Hf Hf O O Hf O O O O O Hf O O O Hf Hf Hf O O Hf O O O Hf O O O O O O O O Hf O Hf Hf Hf Hf O O O O O O O O Hf Hf Hf Hf O O O O O Mg O O Nb O O O O O Mg O Mg Nb Nb O O O O O Nb O Nb Mg O Mg O O Mg O Nb O", "tags": "100111110011010010000000101011011001100100010100000110010011110011111001221221222221111112221121211121212221121212221122112211212111221212221111111111111111111111111111111111111", "positions_angstrom": [[5.749, 5.55, 9.854], [6.033, 1.217, 6.301], [3.886, 8.082, 8.617], [3.372, 4.664, 11.795], [2.911, 7.939, 12.231], [0.776, 9.476, 11.749], [10.277, 0.434, 9.732], [6.96, 4.504, 10.05], [4.447, 2.524, 8.027], [1.002, 2.716, 5.264], [3.203, 3.159, 12.385], [6.706, 1.79, 10.057], [8.086, 0.843, 7.986], [1.628, 7.947, 9.822], [3.244, 1.565, 8.557], [6.092, 9.52, 7.833], [1.265, 1.481, 11.843], [9.304, 9.105, 8.035], [6.905, 5.936, 6.029], [1.547, 9.244, 5.868], [5.449, 5.414, 8.28], [9.769, 4.477, 8.496], [0.288, 3.91, 7.396], [2.596, 6.413, 5.991], [6.474, 0.408, 12.315], [10.462, 9.365, 5.588], [7.92, 9.964, 10.212], [6.982, 0.121, 7.003], [5.044, 10.07, 14.444], [4.557, 4.871, 10.755], [2.14, 1.703, 5.879], [10.27, 4.512, 12.341], [3.777, 7.13, 13.38], [4.805, 9.402, 8.804], [7.857, 9.764, 5.935], [8.97, 3.21, 9.243], [7.786, 5.82, 12.779], [8.753, 5.523, 7.806], [1.642, 5.239, 5.393], [2.841, 1.768, 11.656], [5.622, 3.816, 6.128], [9.032, 7.354, 5.972], [8.516, 5.862, 6.242], [6.593, 0.29, 10.675], [4.952, 2.414, 6.477], [0.178, 0.413, 11.32], [9.152, 8.893, 6.4], [4.192, 6.049, 5.971], [2.104, 0.169, 5.327], [2.278, 7.878, 5.286], [9.487, 4.816, 5.381], [2.965, 1.947, 10.066], [0.457, 6.917, 11.842], [5.515, 5.344, 6.644], [2.284, 7.912, 8.368], [5.337, 9.856, 10.277], [2.138, 6.531, 7.546], [2.01, 1.713, 7.515], [8.942, 10.36, 8.99], [1.504, 8.078, 11.426], [0.496, 5.418, 11.218], [7.668, 3.113, 10.236], [3.814, 0.082, 8.395], [1.738, 9.137, 7.471], [10.376, 5.316, 9.738], [9.347, 0.789, 12.142], [6.116, 7.007, 10.321], [7.988, 3.035, 11.849], [5.099, 0.705, 13.327], [0.465, 4.179, 5.806], [3.65, 2.209, 5.529], [5.392, 7.362, 13.412], [7.099, 9.324, 24.343], [1.851, 2.313, 24.36], [10.165, 5.631, 18.884], [1.851, 9.318, 24.348], [4.294, 5.81, 24.409], [1.973, 7.454, 20.328], [5.723, 2.313, 22.869], [9.538, 2.317, 24.406], [7.098, 2.32, 24.336], [0.478, 9.318, 22.876], [9.54, 5.82, 24.4], [1.982, 1.654, 15.621], [3.264, 8.987, 20.158], [0.767, 9.359, 20.67], [6.508, 9.282, 16.55], [6.742, 4.122, 19.796], [10.239, 2.434, 18.972], [1.851, 5.82, 24.359], [4.294, 2.308, 24.404], [0.48, 2.319, 22.885], [2.474, 3.994, 20.378], [0.769, 2.239, 20.742], [9.864, 4.068, 22.591], [10.015, 8.514, 15.702], [1.887, 7.566, 22.396], [3.323, 2.278, 20.624], [1.102, 4.081, 18.838], [9.194, 8.884, 17.427], [7.135, 7.567, 22.391], [4.755, 9.367, 18.889], [9.862, 7.569, 22.585], [3.811, 0.644, 12.278], [1.89, 4.07, 22.403], [8.393, 7.568, 23.973], [3.143, 0.56, 23.982], [7.507, 7.598, 17.245], [3.124, 5.878, 20.46], [7.137, 4.076, 22.387], [7.231, 0.499, 20.25], [4.294, 9.31, 24.407], [0.416, 5.997, 20.735], [9.54, 9.318, 24.399], [8.39, 0.568, 23.97], [7.134, 0.569, 22.385], [3.55, 0.523, 18.768], [8.926, 1.045, 19.428], [9.862, 0.571, 22.586], [4.607, 0.561, 22.585], [8.472, 6.805, 18.998], [1.044, 0.75, 18.518], [4.612, 4.064, 22.594], [3.143, 7.56, 23.982], [8.363, 9.23, 20.285], [7.179, 7.646, 20.348], [8.39, 4.068, 23.974], [2.523, 0.36, 17.041], [5.724, 9.314, 22.874], [6.213, 0.314, 18.476], [3.443, 6.31, 17.474], [8.881, 3.956, 19.413], [1.887, 0.573, 22.397], [4.611, 7.562, 22.591], [0.816, 6.954, 15.629], [7.1, 5.819, 24.352], [3.703, 8.978, 17.092], [0.481, 5.819, 22.882], [5.729, 5.814, 22.879], [3.146, 4.061, 23.987], [2.212, 0.604, 20.31], [6.305, 5.792, 20.748], [5.864, 9.359, 20.718], [6.372, 2.338, 20.621], [9.491, 5.147, 16.971], [3.296, 7.548, 14.883], [3.714, 2.562, 15.125], [1.12, 7.174, 18.394], [3.496, 5.554, 13.134], [2.247, 7.514, 16.657], [7.098, 2.298, 16.903], [8.388, 7.374, 15.431], [4.811, 4.236, 18.96], [5.214, 2.13, 13.997], [2.026, 4.999, 10.989], [9.913, 9.728, 19.197], [1.302, 9.3, 16.506], [6.895, 6.345, 14.518], [6.204, 0.726, 16.419], [8.347, -0.111, 13.486], [7.966, 8.712, 13.024], [4.376, 4.112, 16.03], [9.384, 3.107, 14.605], [9.779, 2.426, 16.971], [4.42, 1.187, 16.479], [4.996, 5.162, 17.3], [9.922, -0.259, 14.628], [8.593, 4.188, 13.177], [6.854, 7.432, 11.987], [7.451, 0.714, 14.849], [5.014, 8.444, 15.473], [7.48, 4.5, 14.898], [5.99, 7.711, 18.688], [0.067, 1.688, 15.303], [6.958, 4.785, 17.713], [8.408, 3.742, 16.421], [5.89, 6.687, 16.193]]}, "run_times": ["melt and quench of 2 cells with the learned potential PET-MAD, 64 runs (177 atoms): 2,523 to 6,088 s each on 4 vCPUs (AMD EPYC, Intel Xeon).", "r²SCAN relaxation, 128 runs (177 atoms): 108 to 919 s each on 16 vCPUs (AMD EPYC, Intel Xeon).", "HSE06 single point, 4 runs (177 atoms): 481 to 632 s each on 16 vCPUs (AMD EPYC)."]}